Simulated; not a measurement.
{"formula": "Ba3Sb2O8", "space_group": "R-3m", "property": "effective masses", "method": {"name": "r²SCAN without spin–orbit coupling or phonons, as the bare bands' conductivity masses, averaged over each edge's carriers at 300 K", "program": "The DFT code and BoltzTraP2 26.3.1", "known_error": "In our tests against HSE06 with spin–orbit coupling, r²SCAN's mean masses were 8% off for the electrons of 12 semiconductors and 13% off for the holes of nine, which were mostly too light."}, "notes": ["A carrier's mass is the harmonic mean over directions.", "The distance to the next band is the least at one k-point, among the states within 0.1 eV of the edge.", "The remaining notes are on the crystal's structure and ground state.", "The gap in r²SCAN is typically 20 to 30% too narrow, by our tests."], "values": {"electron_mass_mₑ": 0.45, "electron_masses_by_direction_mₑ": {"in the ab plane": 0.48, "along c": 0.4}, "electron_density_of_states_mass_mₑ": 0.44, "effective_density_of_conduction_states_at_300_K_per_cm3": 7.2e+18, "conduction_bottom_at": "Γ", "distance_to_the_next_conduction_band_eV": 0.97, "hole_mass_mₑ": 2.5, "hole_masses_by_direction_mₑ": {"in the ab plane": 6.0, "along c": 1.1}, "hole_density_of_states_mass_mₑ": 3.2, "effective_density_of_valence_states_at_300_K_per_cm3": 1.4e+20, "valence_top_at": "Γ", "distance_to_the_next_valence_band_eV": 0.0}, "structure": {"cell": {"a": 6.07, "c": 21.451}, "sites": [["Ba", "3a", 0, 0, 0], ["Ba", "6c", 0, 0, 0.2004], ["Sb", "6c", 0, 0, 0.4059], ["O", "6c", 0, 0, 0.3186], ["O", "18h", 0.1646, 0.8354, 0.1017]], "relaxed_in": "r²SCAN", "starting_structure": "a calculated one, made by putting other elements into a structure from the Materials Project or the Crystallography Open Database and relaxing it with the learned potential PET-OMat"}, "ground_state": {"method": "r²SCAN", "program": "dft", "energy_above_hull_meV_per_atom": 60, "magnetic_order": "none"}, "run_times": {"this_property": ["r²SCAN single point with band energies, 2 runs (13 atoms, 50 k-points): 12 s (bands at 32 k-points) and 12 s (bands at 28 k-points) on 4 vCPUs (AMD EPYC).", "r²SCAN single point with band energies, 4 runs (13 atoms, 50 k-points): from 9 s (bands at 124 k-points) to 22 s (bands at 320 k-points) on 16 vCPUs (AMD EPYC), summing to 58 s.", "BoltzTraP2, band interpolation and Boltzmann transport (13 atoms, 10 bands, 262 irreducible k-points): 12 s on 4 vCPUs (AMD EPYC).", "Together these used 18 vCPU-minutes."]}}